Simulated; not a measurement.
{"formula": "Sr3Ca5Mn7FeO24", "space_group": "Cm", "property": "relaxed structure and formation energy", "method": {"name": "r²SCAN+U (U = 1.7 eV on Mn and 2.5 eV on Fe)", "program": "dft", "known_error": "On oxides and halides with a U in our tests, it missed measured formation enthalpies by 0.03 eV per atom and volumes by 1% on average. Its competing phases and elements may have used any of our builds. Put on one zero, their energies agreed within 0.13 meV per atom in nine of ten, but about one magnetic run in fifty ended in another state."}, "notes": ["DFT took every step of the relaxation. No distortion of lower symmetry was looked for, except any that an order of spins or orbitals brings, so the crystal may be unstable against one.", "The hull is built from a list of measured and predicted phases of these elements, in the same method. Most of those were relaxed by a learned potential and then loosely by DFT, which in a few left the potential's cell as it was.", "The energies of the metals with a U, and of O₂, F₂ and Cl₂, each have a shift that is fitted to measured formation enthalpies.", "The states at the Fermi level are averaged over about 0.1 eV.", "A label such as Sr1 counts that element's sites, in the structure's order.", "The formation energy is relative to fcc Sr (ferromagnetic in r²SCAN, unlike the real metal; the moments lower that metal by about 8 meV per Sr atom), fcc Ca, Mn's fitted energy, Fe's fitted energy and O₂'s fitted energy.", "r²SCAN+U can choose the wrong magnetic order, or give one to a crystal that really has none."], "caution": "Some of these results are doubtful; see the notes after them.", "structure": {"cell": {"a": 10.72, "b": 10.619, "c": 7.486, "beta": 90}, "sites": [["Sr", "2a", 0, 0, 0], ["Sr", "4b", 0.2482, 0.2501, -0.0001], ["Ca", "2a", -0.002, 0, 0.499], ["Ca", "2a", 0.505, 0, 0.0001], ["Ca", "2a", 0.4976, 0, 0.5002], ["Ca", "4b", 0.2513, 0.2481, 0.4995], ["Mn", "2a", 0.2505, 0, 0.2532], ["Mn", "2a", 0.2504, 0, 0.7463], ["Mn", "2a", 0.7481, 0, 0.2534], ["Mn", "4b", 0.0001, 0.2511, 0.2532], ["Mn", "4b", -0.0001, 0.2508, 0.7465], ["Fe", "2a", 0.748, 0, 0.7464], ["O", "2a", 0.2164, 0, 0.4998], ["O", "2a", 0.283, 0, -0.0001], ["O", "2a", 0.7715, 0, 0.0011], ["O", "2a", 0.7162, 0, 0.4984], ["O", "4b", 0.0326, 0.2497, 0.4994], ["O", "4b", -0.024, 0.2531, 0.0002], ["O", "4b", 0.1199, 0.3776, 0.7765], ["O", "4b", 0.1206, 0.3779, 0.2223], ["O", "4b", 0.125, 0.1252, 0.2259], ["O", "4b", 0.1251, 0.1252, 0.7736], ["O", "4b", 0.3735, 0.3746, 0.2856], ["O", "4b", 0.3742, 0.1253, 0.2896], ["O", "4b", 0.3739, 0.1253, 0.7105], ["O", "4b", 0.3739, 0.3739, 0.7145]], "relaxed_in": "r²SCAN+U (U = 1.7 eV on Mn and 2.5 eV on Fe)", "before_relaxation": {"source": "a calculated one from the Materials Project", "space_group": "Cm", "cell": {"a": 10.887, "b": 10.887, "c": 7.698, "beta": 90}, "sites": [["Sr", "2a", 0, 0, 0], ["Sr", "4b", 0.2501, 0.2501, 0], ["Ca", "2a", 0, 0, 0.5001], ["Ca", "2a", 0.5002, 0, 0], ["Ca", "2a", 0.5002, 0, 0.5001], ["Ca", "4b", 0.2501, 0.2501, 0.5001], ["Mn", "2a", 0.2504, 0, 0.2512], ["Mn", "2a", 0.2505, 0, 0.749], ["Mn", "2a", 0.7497, 0, 0.2511], ["Mn", "4b", 0.0001, 0.2504, 0.2511], ["Mn", "4b", 0.0001, 0.2503, 0.749], ["Fe", "2a", 0.7497, 0, 0.749], ["O", "2a", 0.2502, 0, 0.4998], ["O", "2a", 0.2519, 0, 0.0004], ["O", "2a", 0.7484, 0, 0.0035], ["O", "2a", 0.7499, 0, 0.4967], ["O", "4b", 0.0001, 0.2501, 0.4994], ["O", "4b", 0.0001, 0.2517, 0.0008], ["O", "4b", 0.1226, 0.3742, 0.7481], ["O", "4b", 0.1239, 0.3755, 0.252], ["O", "4b", 0.1253, 0.1249, 0.2536], ["O", "4b", 0.1255, 0.1247, 0.7465], ["O", "4b", 0.3754, 0.3746, 0.2536], ["O", "4b", 0.3758, 0.124, 0.252], ["O", "4b", 0.3756, 0.1238, 0.7482], ["O", "4b", 0.3767, 0.3733, 0.7465]]}}, "values": {"formation_energy_eV_per_atom": -2.475, "energy_above_hull_meV_per_atom": 40, "band_gap_eV": 0.0, "states_at_fermi_level_per_eV_per_atom": 0.04, "unenhanced_sommerfeld_coefficient_mJ_per_K2_per_mol_of_atoms": 0.09, "density_g_per_cm3": 5.02, "volume_Å3_per_atom": 10.65, "magnetic_order": "ferrimagnetic", "kind_of_order_is_decided_in_this_method": true, "net_moment_μB_per_formula_unit": 7.0, "dimensions_of_bonding": 3, "is_polar": true, "nearest_neighbours_Å": {"Mn–O": 1.87, "Fe–O": 1.89, "Ca–O": 2.34, "Sr–O": 2.44}, "neighbours": {"Sr1": "11 O at 2.45 to 2.86 Å [1 more O at 3.03 Å]", "Sr2": "12 O at 2.44 to 2.92 Å [SrO₁₂ cuboctahedron]", "Ca1, Ca3 and Ca4": "11 O at 2.34 to 2.86 Å [1 more O at 3.01 to 3.02 Å]", "Ca2": "12 O at 2.38 to 2.91 Å [CaO₁₂ cuboctahedron]", "Mn1, Mn2, Mn3, Mn4 and Mn5": "6 O at 1.87 to 1.93 Å [MnO₆ octahedron, angles 86 to 93°]", "Fe": "6 O (1 at 1.89, 2 at 1.90 and 3 at 1.92 Å) [FeO₆ octahedron, angles 86 to 93°]", "O1 and O5": "2 Mn at 1.88 Å (158 to 159° apart) and 3 Ca (1 at 2.34 to 2.35 and 2 at 2.66 to 2.68 Å)", "O2": "2 Mn at 1.93 Å (159° apart), 1 Ca at 2.38 Å and 2 Sr at 2.68 Å", "O3": "1 Mn at 1.91 Å, 1 Fe at 1.92 Å (Mn–O–Fe 165°), 3 Sr (1 at 2.45 and 2 at 2.67 Å) and 1 Ca at 2.86 Å", "O4": "1 Mn at 1.87 Å, 1 Fe at 1.89 Å (Mn–O–Fe 159°) and 3 Ca (1 at 2.34 and 2 at 2.70 Å)", "O6": "2 Mn at 1.91 and 1.92 Å (165° apart), 3 Sr (1 at 2.44, 1 at 2.70 and 1 at 2.92 Å) and 1 Ca at 2.64 Å", "O7": "1 Mn at 1.88 Å, 1 Fe at 1.90 Å (Mn–O–Fe 166°), 3 Ca (1 at 2.45, 1 at 2.77 and 1 at 2.86 Å) and 1 Sr at 2.55 Å", "O8": "2 Mn at 1.88 and 1.90 Å (166° apart), 3 Ca (1 at 2.45, 1 at 2.78 and 1 at 2.86 Å) and 1 Sr at 2.55 Å", "O9 and O10": "2 Mn at 1.90 Å (168° apart), 2 Sr at 2.52 to 2.54 Å and 2 Ca at 2.78 to 2.80 Å", "O11": "2 Mn at 1.91 and 1.92 Å (165° apart), 2 Ca at 2.47 Å and 2 Sr at 2.85 and 2.86 Å", "O12 and O13": "2 Mn at 1.90 Å (163 to 164° apart), 3 Ca (2 at 2.43 to 2.45 and 1 at 2.90 to 2.91 Å) and 1 Sr at 2.88 Å", "O14": "1 Mn at 1.91 Å, 1 Fe at 1.92 Å (Mn–O–Fe 166°), 2 Ca at 2.47 and 2.48 Å and 2 Sr at 2.85 and 2.86 Å"}, "shortest_distances_of_other_pairs_Å": {"Ca–Mn": 3.22, "Ca–Fe": 3.22, "Sr–Fe": 3.26, "Sr–Mn": 3.26, "Mn–Fe": 3.69, "Mn–Mn": 3.69, "Sr–Ca": 3.72, "Ca–Ca": 3.73, "Sr–Sr": 3.76}, "lowest_mixture_of_other_formulas": [{"formula": "Ca2Mn3O8", "space_group": "C2/m", "share_of_atoms": 0.406, "formation_energy_eV_per_atom": -2.432, "structure_is_from": "the Materials Project"}, {"formula": "SrMnO3", "space_group": "C222_1", "share_of_atoms": 0.25, "formation_energy_eV_per_atom": -2.551, "structure_is_from": "the Materials Project"}, {"formula": "Ca2MnO4", "space_group": "I4_1/acd", "share_of_atoms": 0.219, "formation_energy_eV_per_atom": -2.784, "structure_is_from": "the Materials Project"}, {"formula": "SrFeO3", "space_group": "Pm-3m", "share_of_atoms": 0.125, "formation_energy_eV_per_atom": -2.236, "structure_is_from": "the Materials Project"}], "energy_above_that_mixture_meV_per_atom": 40}, "notes_on_the_results": {"notes": ["Through its 11 O, Sr1 shares faces with 4 Sr, 2 Ca, 5 Mn and 1 Fe, edges with 2 Mn, and corners with 11 Ca. Through its 12 O, Sr2 shares faces with 2 Sr, 4 Ca, 7 Mn and 1 Fe, and corners with 4 Sr and 8 Ca. Through its 11 to 12 O, each Ca shares faces with 0 to 4 Sr, 2 to 4 Ca, 5 to 7 Mn and 0 to 1 Fe, edges with 0 to 2 Ca, 0 to 2 Mn and 0 to 1 Fe, and corners with 3 to 8 Sr and 2 to 8 Ca. Through their 6 O, Mn1 and Mn2 each share faces with 2 Sr and 4 Ca, edges with 1 Sr and 1 Ca, and corners with 6 Mn (Mn–O–Mn 158 to 168°). Through their 6 O, Mn3 and Mn5 each share faces with 3 Sr and 4 Ca, an edge with 1 Ca, and corners with 4 Mn (Mn–O–Mn 159 to 168°) and 2 Fe. Through its 6 O, Mn4 shares faces with 3 Sr and 4 Ca, an edge with 1 Ca, and corners with 6 Mn (Mn–O–Mn 159 to 168°). Through its 6 O, Fe shares faces with 3 Sr and 4 Ca, an edge with 1 Ca, and corners with 6 Mn.", "Started from a learned potential's guess instead, DFT ends with 14 of the 40 atoms over 0.15 Å from the places that are given, by up to 0.71 Å for O. That is 196 meV higher for all 40 atoms together.", "No other structure of this formula was found to lie lower.", "Occupations of the d shells' natural orbitals, out of 1 for each spin, with U = 2.5 eV on Fe and 1.7 eV on Mn: Mn1, majority 0.99 × 3, 0.46 × 2 and minority 0.31 × 2, 0.16 × 2, 0.15; Mn2, majority 0.99 × 3, 0.46 × 2 and minority 0.32, 0.31, 0.16 × 2, 0.15; Mn3, majority 0.99 × 3, 0.52, 0.46 and minority 0.30, 0.29, 0.15 × 3; Mn4, majority 0.99 × 3, 0.46, 0.45 and minority 0.32, 0.31, 0.16 × 3. Other sites are left out.", "The electrons with a U may settle in several states, and this is the lowest that a search found in this cell.", "The crystal comes out as a metal with its U, which suits insulators: a U favours moments, and an order of charges or orbitals that would open a gap can be missed."]}, "run_times": {"relaxation_and_ground_state": ["The learned potential PET-OMat, first guess at the structure, which DFT may not use (40 atoms): 20 s on 4 vCPUs (AMD EPYC).", "r²SCAN+U single point, 158 runs: from 13 s (40 atoms, 18 k-points, spin-polarised, light settings) to 6.2 min (80 atoms, 100 k-points, spin-polarised) on 16 vCPUs, summing to 3.1 h.", "r²SCAN+U search for the lowest filling of the orbitals, 4 runs (40 atoms, 8 k-points, spin-polarised, light settings): 74 s to 7.5 min each on 4 vCPUs (Intel Xeon), summing to 17 min.", "r²SCAN+U relaxation, 7 runs (spin-polarised): from 53 s (40 atoms, 32 k-points, 7 steps) to 5.3 min (40 atoms, 96 k-points, 7 steps) on 16 vCPUs, summing to 28 min.", "r²SCAN+U single point with band energies, 2 runs (40 atoms, 200 k-points, spin-polarised): 4.5 min (bands at 41 k-points) and 11 min (bands at 162 k-points) on 16 vCPUs (Intel Xeon).", "Together these used 62 vCPU-hours."]}}